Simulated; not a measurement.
{"formula": "Ga2SeS2", "space_group": "Cc", "property": "elastic stiffness", "method": {"name": "r²SCAN, from the stresses under strains of about 1% with the atoms relaxed, at 0 K", "program": "dft", "known_error": "In our tests of r²SCAN on semiconductors and insulators without moments, the bulk modulus was typically 6% from the measured one (167 crystals), and the shear modulus 4%, mostly too high (57)."}, "notes": ["The constants are the independent ones, in Voigt's notation, with x along a and y in the plane of a and b.", "The first three moduli are a polycrystal's, as Hill's means of Reuss's and Voigt's bounds, and they give the sound speeds and the Debye temperature. The hydrostatic bulk modulus is a single crystal's, in the limit of zero pressure. The minimum conductivity is Cahill's estimate of what vibrations alone would carry in the same solid fully disordered, at high temperature, and isn't the crystal's.", "An elastically stable crystal can still have unstable vibrations.", "The remaining notes are on the crystal's structure and ground state.", "The gap in r²SCAN is typically 20 to 30% too narrow, by our tests."], "structure": {"cell": {"a": 11.419, "b": 6.621, "c": 7.08, "beta": 120.85}, "sites": [["Ga", "4a", 0, 0.0682, 0], ["Ga", "4a", 0.1609, 0.4087, 0.4872], ["Se", "4a", 0.2105, 0.0923, 0.6526], ["S", "4a", 0.0343, 0.4093, 0.1055], ["S", "4a", 0.3655, 0.4172, 0.1183]], "relaxed_in": "r²SCAN", "starting_structure": "a calculated one from the Open Quantum Materials Database"}, "values": {"bulk_modulus_GPa": 36.9, "shear_modulus_GPa": 25.0, "young_modulus_GPa": 61.2, "poisson_ratio": 0.22, "elastically_stable": true, "elastic_constants_GPa": {"C11": 57.1, "C12": 16.8, "C13": 19.8, "C22": 56.9, "C23": 25.4, "C33": 113, "C44": 28.3, "C55": 25.3, "C66": 20.3, "C15": -3.0, "C25": -1.2, "C35": -4.4, "C46": -0.7}, "density_g_per_cm3": 4.08, "hydrostatic_bulk_modulus_GPa": 34.7, "bulk_modulus_bounds_GPa": [34.7, 39.0], "shear_modulus_bounds_GPa": [24.2, 25.8], "universal_anisotropy_index": 0.45, "bulk_over_shear_modulus": 1.47, "young_moduli_along_x_y_z_GPa": [50.5, 48.4, 98.6], "linear_compressibilities_along_x_y_z_per_TPa": [12.7, 12.1, 4.0], "longitudinal_sound_speed_km_per_s": 4.15, "transverse_sound_speed_km_per_s": 2.47, "mean_sound_speed_km_per_s": 2.74, "debye_temperature_K": 287, "minimum_lattice_thermal_conductivity_W_per_m_K": 0.63}, "ground_state": {"method": "r²SCAN", "program": "dft", "energy_above_hull_meV_per_atom": 13, "magnetic_order": "none"}, "notes_on_the_results": {"notes": ["The remaining notes are on the crystal's structure and ground state.", "The crystal lies 13 meV per atom above another structure of this formula, one built by analogy with a form of Ga₂TeS₂, in space group I4_1md."]}, "run_times": {"this_property": ["r²SCAN relaxation in a fixed cell for the elastic constants, 9 runs (10 atoms, 84 k-points): from 7 s (3 steps) to 44 s (5 steps) on 16 vCPUs, summing to 3.7 min."]}}